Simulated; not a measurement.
{"formula": "Hf7TiO16", "space_group": "P1", "property": "band gap's change with temperature", "method": {"name": "the non-adiabatic theory of Allen, Heine and Cardona, with r²SCAN's electrons and harmonic phonons from displaced atoms in a supercell", "program": "VASP 6.6.1, with our DFT code for the Born charges, the electronic permittivity and the expansion's effect on the gap; UPET 0.3.1 for the learned potentials; phonopy 4.13.0 to test the phonons; and our own scripts for the force constants, the longest polar waves, Fröhlich's estimate and the expansion", "known_error": "In our tests on tetrahedral group IV, III–V and II–VI semiconductors, 12 slopes near 300 K were typically 12% off measurement, mostly too gentle, and 15 zero-point shifts 40% off (most against the values in Miglio et al., arXiv:2011.12765), mostly too large in size, but other crystals may err far more: in LiH the method missed nearly all of the gap's measured fall from 0 to 300 K."}, "notes": ["Each shift, and each change of the cell, is from the static crystal, whose atoms are at rest. A band edge's shift is positive upward in energy. The edges' wave vectors are the ground state's, and a real or warm crystal may order its valleys otherwise. Excitons, spin–orbit coupling and the phonons' anharmonicity are left out.", "The thermal expansion is by the quasi-harmonic approximation to first order, in the learned potential PET-OMAD, on a structure that the potential relaxed and DFT didn't. Its strains are put on the cell that is given, and DFT gives their effect on the gap.", "The phonons were calculated in one supercell, of 96 atoms and with one wave vector for its electrons, and interpolated to a mesh of 12×14×12, with a correction for longer polar waves.", "A broadening of the levels by 20 meV leaves the polar phonons' part of the slope unsure by about 20%, and usually too steep.", "The interpolation has the atoms' dipoles but not their quadrupoles, which overstates the piezoelectric coupling to sound, and can steepen the gap's fall by a few hundredths of a meV/K.", "With Hf, spin–orbit coupling can change an edge and its shift.", "Fröhlich's binding, αħω, is what the field of the polar phonons alone would give a carrier at its band edge, and is only for comparison. Its mass is the square of the mean of √m over directions and over the edge's bands, a polar phonon's energy from the edge.", "The remaining notes are on the crystal's structure and ground state.", "In a wide-gap oxide of Ti, V, Nb, Ta, Mo or W, the gap in r²SCAN is typically 0 to 15% below the measured edge of absorption, by our tests."], "caution": "Some of these results are doubtful; see the notes after them.", "structure": {"cell": {"a": 7.06, "b": 7.124, "c": 7.235, "alpha": 118.87, "beta": 119.17, "gamma": 90.49}, "sites": [["Hf", "1a", 0, 0, 0], ["Hf", "1a", 0.0075, 0.5163, 0.0634], ["Hf", "1a", 0.0269, 0.5351, 0.5632], ["Hf", "1a", 0.4781, 0.4805, 0.4979], ["Hf", "1a", 0.4913, 0.5043, 0.9958], ["Hf", "1a", 0.5164, 0.0303, 0.5565], ["Hf", "1a", 0.9709, 0.9864, 0.4948], ["Ti", "1a", 0.5167, 0.0335, 0.071], ["O", "1a", 0.0901, 0.3517, 0.2545], ["O", "1a", 0.1578, 0.5201, 0.8902], ["O", "1a", 0.1704, 0.915, 0.8098], ["O", "1a", 0.2937, 0.1664, 0.6597], ["O", "1a", 0.3516, 0.706, 0.3921], ["O", "1a", 0.3646, 0.1249, 0.3001], ["O", "1a", 0.3793, 0.6273, 0.7487], ["O", "1a", 0.4819, 0.3355, 0.1593], ["O", "1a", 0.5891, 0.8594, 0.2433], ["O", "1a", 0.6491, 0.0246, 0.9026], ["O", "1a", 0.6568, 0.4096, 0.7998], ["O", "1a", 0.8001, 0.6686, 0.6678], ["O", "1a", 0.8363, 0.2129, 0.3938], ["O", "1a", 0.8638, 0.6293, 0.3029], ["O", "1a", 0.8755, 0.1294, 0.7555], ["O", "1a", 0.9851, 0.8443, 0.1669]], "relaxed_in": "r²SCAN", "starting_structure": "an ordered model of a disordered alloy, made by putting other elements into a structure from the Materials Project or the Crystallography Open Database and relaxing it with the learned potential PET-OMat"}, "values": {"slope_at_300_K_meV_per_K": null, "zero_point_shift_meV": null, "shift_at_300_K_meV": null, "change_from_0_to_300_K_meV": null, "band_gap_at_300_K_in_r²SCAN_eV": null, "by_vibrations_at_a_fixed_lattice": {"slope_at_300_K_meV_per_K": -0.61, "zero_point_shift_meV": -846, "shift_at_300_K_meV": -965}, "valence_edge_at_a_fixed_lattice": {"slope_at_300_K_meV_per_K": 0.39, "zero_point_shift_meV": 261, "shift_at_300_K_meV": 322}, "conduction_edge_at_a_fixed_lattice": {"slope_at_300_K_meV_per_K": -0.22, "zero_point_shift_meV": -584, "shift_at_300_K_meV": -642}, "frohlich_coupling": {"hole": 3.4, "electron": 8.4}, "frohlich_binding_meV": {"hole": 251, "electron": 627}, "frohlich_mass_m_e": {"hole": 2.3, "electron": 14}, "mean_electronic_permittivity": 4.9, "mean_static_permittivity": 25.0, "mean_polar_phonon_meV": 74, "mean_phonon_meV": 46, "rms_displacement_along_one_axis_pm": {"O": {"0 K": 5.2, "300 K": 7.0}, "Ti": {"0 K": 4.0, "300 K": 6.7}, "Hf": {"0 K": 2.7, "300 K": 5.4}}}, "ground_state": {"method": "r²SCAN", "program": "our DFT code", "energy_above_hull_meV_per_atom": 38, "band_gap_eV": 3.46, "band_gap_with_spin_orbit_eV": 3.45, "magnetic_order": "none"}, "notes_on_the_results": {"notes": ["Relaxed again for the vibrations, in the same cell, the atoms move by up to 0.02 Å.", "The expansion changes the volume by +0.71% at 0 K and +1.19% at 300 K, by which temperature it has changed a by +0.27%, b by +0.45% and c by +0.43%.", "That would move the gap by 0 meV at 0 K and +6 meV at 300 K, with a slope of +0.039 meV/K.", "A second learned potential, PET-MAD, gives its own expansion, likewise of a structure that it relaxed, which moves the gap by +10 meV at 0 K and +35 meV at 300 K, with a slope of +0.150 meV/K.", "The two potentials differ too much for either to be trusted.", "With that expansion the gap's shifts at 0 and 300 K would be −845 and −959 meV, with a slope of −0.575 meV/K. Those totals are too unsure to be among the values, and the shifts at a fixed lattice aren't those of a real crystal.", "Halving that mesh moves the shifts at 0 and 300 K by 3 and 6 meV, and the slope by 0.02 meV/K.", "Another valley lies close to the conduction edge, and may shift differently.", "An electron couples so strongly that it may well trap itself, which this theory leaves out.", "In VASP's runs for the vibrations, the gap between the wave vectors of the ground state's edges is 3.42 eV before any shift."]}, "run_times": {"this_property": ["Our DFT code, r²SCAN single point, 8 runs (24 atoms): from 14 s (48 k-points) to 49 s (150 k-points) on 16 vCPUs (AMD EPYC), summing to 5.0 min.", "Our DFT code, r²SCAN DFPT permittivity and Born charges with their ground state (24 atoms, 48 k-points, 48-point k-mesh for the density and further k-points of its own for the field's response): 34 s on 16 vCPUs (AMD EPYC).", "The learned potential PET-OMAD, relaxation, and quasi-harmonic phonons in supercells (24-atom unit cell): 3.6 min on 16 vCPUs (Intel Xeon).", "Our DFT code, r²SCAN single point with band energies, 9 runs (24 atoms, 48 k-points): from 15 s (bands at 37 k-points) to 54 s (bands at 7 k-points) on 16 vCPUs, summing to 3.5 min.", "The learned potential PET-MAD, relaxation, and quasi-harmonic phonons in supercells (24-atom unit cell): 7.7 min on 16 vCPUs (AMD EPYC)."]}}